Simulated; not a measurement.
{"formula": "SrSn2As2", "space_group": "R-3m", "property": "Seebeck coefficient against doping and temperature", "of": {"carriers": "holes"}, "method": {"name": "Boltzmann equation at a constant relaxation time, on HSE06's bands with spin–orbit coupling, as our own script fitted them to its levels and r²SCAN's", "program": "The DFT code and BoltzTraP2 26.3.1", "known_error": "In our tests on five undoped semimetals at 300 K, it had the wrong sign in two, and missed the measured coefficients by 8 to 79 μV/K, while it gave another, Fe₂VAl, a false gap of about 1 eV. In later tests with the DFT code on ScAs and WSi₂, whose bands overlap by over 1 eV, it had the right signs, and missed their small coefficients by up to 7 μV/K. In our tests on 16 doped crystals with gaps under 1 eV in r²SCAN, it missed 66 measured coefficients by 20 μV/K in the median, and nine in ten by under 70."}, "notes": ["BoltzTraP2 interpolated the bands from 414 k-points that symmetry leaves distinct, and misses further points near the edges by about 2 meV.", "Each mass is that of one parabolic band with as many holes and the same conductivity or Seebeck coefficient. Those are of the holes alone, and count the undoped crystal's own among them.", "The values without an axis are for grains of all orientations side by side.", "While one sign of carrier conducts, the coefficient depends on how the relaxation time changes with energy, and not on its length. The second set of values has scattering in proportion to the density of states, which in doped crystals missed measurements by more, nearly always falling short, and sometimes had the wrong sign.", "Doping only moves the Fermi level in the static crystal's bands, which is crude at 10²¹ per cm³. Phonon drag and polarons are left out, and whether the crystal can be so doped or so heated isn't calculated."], "caution": "Some of these results are doubtful; see the notes after them.", "values": {"net_doping_per_cm3": [1e+18, 1e+19, 1e+20, 1e+21], "seebeck_coefficient_microvolt_per_K": {"300 K": [-72, 134, 74, null], "600 K": [-94, -33, 123, null], "900 K": [-78, -56, 101, null]}, "seebeck_coefficient_with_scattering_by_density_of_states_microvolt_per_K": {"300 K": [11, 87, 37, null], "600 K": [36, 56, 74, null], "900 K": [41, 49, 84, null]}, "seebeck_coefficient_by_axis_microvolt_per_K": {"a": {"300 K": [-126, 125, 77, null], "600 K": [-126, -65, 126, null], "900 K": [-102, -80, 95, null]}, "c": {"300 K": [102, 151, 65, null], "600 K": [35, 78, 115, null], "900 K": [25, 43, 120, null]}}, "conductivity_over_relaxation_time_1e18_per_ohm_m_s": {"300 K": [0.59, 0.96, 8.0, null], "600 K": [3.2, 3.2, 8.2, null], "900 K": [7.6, 7.5, 9.9, null]}, "conductivity_over_relaxation_time_by_axis_1e18_per_ohm_m_s": {"a": {"300 K": [0.68, 0.96, 8.6, null], "600 K": [3.9, 3.7, 9.0, null], "900 K": [9.2, 9.0, 11, null]}, "c": {"300 K": [0.42, 0.96, 6.8, null], "600 K": [1.9, 2.1, 6.7, null], "900 K": [4.3, 4.4, 7.3, null]}}, "undoped_seebeck_coefficient_microvolt_per_K": {"300 K": -114, "600 K": -100, "900 K": -80}, "undoped_seebeck_coefficient_with_scattering_by_density_of_states_microvolt_per_K": {"300 K": -5, "600 K": 33, "900 K": 40}, "undoped_seebeck_coefficient_by_axis_microvolt_per_K": {"a": {"300 K": -165, "600 K": -132, "900 K": -104}, "c": {"300 K": 73, "600 K": 30, "900 K": 23}}, "undoped_conductivity_over_relaxation_time_1e18_per_ohm_m_s": {"300 K": 0.61, "600 K": 3.3, "900 K": 7.6}, "undoped_conductivity_over_relaxation_time_by_axis_1e18_per_ohm_m_s": {"a": {"300 K": 0.72, "600 K": 3.9, "900 K": 9.2}, "c": {"300 K": 0.39, "600 K": 1.9, "900 K": 4.3}}, "undoped_carriers_of_each_sign_per_cm3": {"300 K": 2.8e+18, "600 K": 1.7e+19, "900 K": 4.2e+19}, "fermi_level_below_the_valence_band_top_eV": {"300 K": [-0.01, 0.03, 0.17, null], "600 K": [0.01, 0.03, 0.16, null], "900 K": [0.03, 0.04, 0.14, null]}, "conductivity_mass_in_electron_masses": {"300 K": [0.33, 0.33, 0.35, null], "600 K": [0.34, 0.35, 0.35, null], "900 K": [0.35, 0.35, 0.36, null]}, "seebeck_mass_in_electron_masses": {"300 K": [0.38, 0.4, 0.55, null], "600 K": [0.48, 0.49, 0.56, null], "900 K": [0.54, 0.54, 0.56, null]}, "highest_power_factor_over_relaxation_time_1e10_W_per_m_K2_s": {"300 K": 4.6, "600 K": 15, "900 K": 24}, "doping_at_that_power_factor_per_cm3": {"300 K": 2e+20, "600 K": 2e+20, "900 K": 3e+20}, "seebeck_coefficient_at_that_power_factor_microvolt_per_K": {"300 K": 58, "600 K": 96, "900 K": 100}, "with_a_coefficient_of_at_least_100_microvolt_per_K": {"highest_power_factor_over_relaxation_time_1e10_W_per_m_K2_s": {"300 K": 3.7, "600 K": 15}, "doping_at_that_power_factor_per_cm3": {"300 K": 4e+19, "600 K": 2e+20}, "seebeck_coefficient_at_that_power_factor_microvolt_per_K": {"300 K": 101, "600 K": 101}}, "gap_of_these_bands_eV": 0.03}, "structure": {"cell": {"a": 4.225, "c": 26.698}, "sites": [["Sr", "3a", 0, 0, 0], ["Sn", "6c", 0, 0, 0.2088], ["As", "6c", 0, 0, 0.4072]], "relaxed_in": "r²SCAN+rVV10", "starting_structure": "a measured one from the Crystallography Open Database"}, "ground_state": {"method": "r²SCAN+rVV10", "program": "dft", "energy_above_hull_meV_per_atom": 0, "magnetic_order": "none"}, "notes_on_the_results": {"notes": ["The bands are r²SCAN's, corrected by a fit to HSE06's own levels at 46 k-points. Near the edges the fit misses a point that is left out of it by about 2 meV, on average.", "The bands have a gap of 0.03 eV, against a gap of 0.05 eV in r²SCAN with spin–orbit coupling. A narrow gap or an overlap can change much with the method, and these results with it.", "Within 0.3 eV of their top, the valence bands have maxima at Γ (one valley).", "If the real crystal has a gap, even HSE06 may leave it too narrow or closed, since the structure was relaxed without one, which can move the bonds that set it.", "The undoped crystal's own electrons and holes change the coefficient by 10 μV/K or more up to 10¹⁹ per cm³ at 300 K, up to 10²⁰ at 600 K and up to 10²⁰ at 900 K, and the second set's often at heavier doping and lower temperature too. Those values, of which some even have their sign reversed, hang on the gap, and on giving electrons and holes the same relaxation time.", "The undoped values hang on the gap, and the coefficient above all on the assumption that electrons and holes have the same relaxation time. At 600 and 900 K the two sets disagree even in its sign, so the bands alone don't settle it.", "A null Seebeck coefficient at one doping is where the Fermi level would lie over 0.5 eV beyond the gap, which wasn't calculated.", "The highest power factor is sought among the dopings of 10¹⁷ to 10²¹ per cm³ that give the coefficient the carriers' own sign, and leave the Fermi level within 0.5 eV of the gap. At 300 and 600 K its coefficient is under 100 μV/K in size, so the carriers' own conduction of heat would leave a poor thermoelectric.", "The remaining notes are on the crystal's structure and ground state.", "The ground state's bands, in r²SCAN+rVV10, touch or overlap only slightly, and that functional can close a real gap."]}, "run_times": {"this_property": ["r²SCAN single point, 2 runs (5 atoms): 5 s (100 k-points) and 11 s (722 k-points) on 4 vCPUs (AMD EPYC).", "r²SCAN single point with band energies, 3 runs (5 atoms, 392 k-points): from 10 s (bands at 3 k-points) to 23 s (bands at 180 k-points) on 4 vCPUs, summing to 46 s.", "r²SCAN single point with band energies (5 atoms, 392 k-points, bands at 610 k-points): 13 s on 16 vCPUs (AMD EPYC).", "r²SCAN+SOC single point with band energies, 7 runs (5 atoms, 400 k-points): from 7 s (bands at 8 k-points) to 19 s (bands at 121 k-points) on 16 vCPUs (AMD EPYC), summing to 95 s.", "Gaussian-process model of a hybrid's correction to the bands, 3 runs: 1 to 2 s each on 4 vCPUs (AMD EPYC), summing to 5 s.", "HSE06+SOC single point with band energies, 2 runs (5 atoms, 49 k-points, light settings): 5.1 min (bands at 17 k-points) and 5.9 min (bands at 21 k-points) on 16 vCPUs (AMD EPYC).", "BoltzTraP2, band interpolation and Boltzmann transport (5 atoms, 5 bands, 414 irreducible k-points): 19 s on 4 vCPUs (AMD EPYC).", "BoltzTraP2, band interpolation and search for valleys (5 atoms, 5 bands, 414 irreducible k-points): 14 s on 4 vCPUs (AMD EPYC).", "Together these used 3.5 vCPU-hours."]}}